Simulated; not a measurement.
{"formula": "Ge3TeSe2", "space_group": "P2_1/m", "property": "spin–orbit splittings at the band edges", "method": {"name": "r²SCAN with spin–orbit coupling", "program": "dft", "known_error": "In our tests on 11 semiconductors with no atom heavier than tellurium, r²SCAN's split-off energies were typically 5% under the measured ones (in Carrier and Wei, arXiv:cond-mat/0403409), while its gaps are usually too narrow, and its spin splittings have had only one test against measurement (Sakano et al., arXiv:1205.3005)."}, "notes": ["The bands, and so the gap, were made self-consistent with spin–orbit coupling, with no atom moved.", "The crystal has an inversion, which with time reversal keeps every level twofold, so no band's spins are split.", "Coordinates of k are in the reciprocal axes of the conventional cell."], "caution": "The crystal's structure or ground state is in some doubt; see the notes after the results.", "values": {"r²SCAN_gap_without_the_coupling_eV": 0.28, "r²SCAN_gap_with_the_coupling_eV": 0.24, "valence_top_at": "zone-boundary point k = (0, 0, 0.5)", "conduction_bottom_at": "near k = (0.34, 0, 0.38)", "valence_spin_splitting_meV": 0, "valence_spin_splitting_coefficient_α_eV_Å": 0, "conduction_spin_splitting_meV": 0, "conduction_spin_splitting_coefficient_α_eV_Å": 0}, "structure": {"cell": {"a": 6.045, "b": 3.93, "c": 12.611, "beta": 96.72}, "sites": [["Ge", "2e", 0.1502, 0.25, 0.156], ["Ge", "2e", 0.2141, 0.25, 0.5104], ["Ge", "2e", 0.3569, 0.25, 0.838], ["Te", "2e", 0.5564, 0.25, 0.3721], ["Se", "2e", 0.7632, 0.25, 0.0467], ["Se", "2e", 0.9708, 0.25, 0.7276]], "relaxed_in": "r²SCAN+rVV10", "starting_structure": "a calculated one from the Alexandria database"}, "ground_state": {"method": "r²SCAN+rVV10", "program": "dft", "energy_above_hull_meV_per_atom": 76, "magnetic_order": "none"}, "notes_on_the_results": {"notes": ["Without the coupling, neither edge is a threefold level that lies clear of the other bands, so no split-off energy is given.", "The remaining notes are on the crystal's structure and ground state.", "The crystal's relaxation moved far from the starting structure.", "Another structure of this formula, one from OQMD in space group P3m1, lies 21 meV per atom below the crystal.", "In r²SCAN+rVV10, a gap as narrow as this crystal's is often half the real one, or less."]}, "run_times": {"this_property": ["r²SCAN single point, 2 runs (12 atoms): 12 s (36 k-points) and 26 s (140 k-points) on 4 vCPUs (AMD EPYC).", "r²SCAN single point with band energies (12 atoms, 80 k-points, bands at 148 k-points): 14 s on 16 vCPUs (AMD EPYC).", "r²SCAN single point with band energies, 2 runs (12 atoms, 80 k-points): 22 s (bands at 10 k-points) and 27 s (bands at 21 k-points) on 4 vCPUs (AMD EPYC).", "r²SCAN+SOC single point with band energies (12 atoms, 60 k-points, with a search for the band edges over many further k-points): 21 s on 16 vCPUs (AMD EPYC).", "Together these used 15 vCPU-minutes."]}}